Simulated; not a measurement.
{"material": "amorphous P₀.₇Ta₀.₃O₂.₅ on GaN", "family": "amorphous insulators on GaN and silicon carbide", "design": {"channel": "GaN", "host": "P", "guest": "Ta", "share": 0.3, "nitrogen": 0}, "what": "one cell of amorphous P₀.₇Ta₀.₃O₂.₅", "formula": "Ta9O75P21", "method": "Quenched from the melt with the learned potential PET-MAD, which also gave the vibrations, and relaxed with its cell in r²SCAN (our DFT code). The gap with vibrations is from one snapshot, so its difference from the gap at rest is noisy. A gap is at Γ. It passes over one filled level for every 20 anions, and up to as many empty ones that are spread over fewer than ten atoms. The optical permittivity is from r²SCAN in VASP.", "check_against_measurements": {"summary": "Barriers for holes were compared with 18 photoemission values from three groups, mostly of simple oxides on GaN. A change of insulator within one group's values was 0.63 eV off, against 1.03 eV for predicting no change, but among the metal oxides alone it was hardly better than predicting no change. Barriers for electrons failed the same check (1.6 eV off, no better than no change), and oxynitrides, the interface's own dipole and the other properties are unchecked.", "properties": {"barrier for holes": {"bar": "missed, with an error in a change of 0.63 eV, where 0.5 was allowed and predicting no change gives 1.03", "least_change_taken_as_resolved": "0.65 eV"}}, "failed": {"barrier for electrons": "an error in a change of 1.63 eV, against a bar of 0.50 and 1.60 for predicting no change"}}, "known_limit": "Against 12 measured cases on GaN and SiC, ten of this method's conduction edges were within about 0.8 eV, as often high as low. MgO's was about 3 eV too low, and that of an oxide of Al and Ti 1.5 eV too high. So a change in the barrier for electrons between insulators was no better than predicting none.", "caveats": ["By our own rule, a cell is partly crystallised if its cations' strongest Bragg peak is over half a perfect crystal's. Glassy ones have 0.15 to 0.4 of it, and some lie between.", "The hybrid's gaps of these glasses can miss those of real films by about 2 eV either way. Silica's is 9.9 eV against a measured 8.9 (Afanas'ev and Stesmans, 2000), and MgO's barriers on GaN are 2.3 eV for holes and 0.1 for electrons, against a measured 1.2 and 2.8 (Supardan and colleagues, 2019)."], "quench_ps": 14.1, "partly_crystallised": false, "density_g_cm3": 3.246, "optical_permittivity_zz": 2.447, "gap_ev": {"r2scan": 3.881, "hse06": 5.029, "dielectric_dependent_pbe0": 7.35, "dielectric_dependent_pbe0_with_vibrations": 6.908}, "cations": {"P": {"anions_around": 4.0, "median_bond_angstrom": 1.544}, "Ta": {"anions_around": 6.111, "median_bond_angstrom": 2.012}}, "largest_force_left_ev_angstrom": 0.054, "structure_from_learned_potential": {"lattice_angstrom": [[12.192, 0.0, 0.0], [0.0, 12.192, 0.0], [0.0, 0.0, 12.192]], "sites_fractional": [["O", 0.4734, 0.1311, 0.2734], ["O", 0.8091, 0.6466, 0.1771], ["O", 0.6413, 0.0664, 0.1835], ["O", 0.265, 0.8134, 0.3292], ["O", 0.7618, 0.8907, 0.5781], ["O", 0.3785, 0.8388, 0.5604], ["O", 0.5227, 0.1822, 0.935], ["O", 0.1054, 0.1268, 0.2404], ["Ta", 0.0103, 0.0019, 0.1929], ["O", 0.7883, 0.5084, 0.0245], ["P", 0.2003, 0.7981, 0.2122], ["O", 0.4552, 0.7331, 0.7101], ["O", 0.8799, 0.8508, 0.4202], ["Ta", 0.3064, 0.917, 0.4357], ["O", 0.4373, 0.5186, 0.2353], ["O", 0.7549, 0.5322, 0.7157], ["P", 0.6985, 0.1995, 0.4692], ["O", 0.5821, 0.8806, 0.0594], ["O", 0.2838, 0.0428, 0.5441], ["O", 0.6874, 0.0603, 0.9735], ["P", 0.0063, 0.5113, 0.7879], ["P", 0.6006, 0.0968, 0.8935], ["P", 0.5005, 0.5673, 0.1487], ["O", 0.2286, 0.3281, 0.8925], ["O", 0.1457, 0.9138, 0.1952], ["O", 0.3562, 0.0999, 0.8307], ["P", 0.3984, 0.9877, 0.854], ["O", 0.8638, 0.0532, 0.697], ["O", 0.9334, 0.0594, 0.3268], ["O", 0.8145, 0.5157, 0.5187], ["P", 0.8291, 0.6296, 0.4629], ["O", 0.6233, 0.4732, 0.8904], ["O", 0.6818, 0.113, 0.5613], ["O", 0.8278, 0.2194, 0.2392], ["O", 0.1279, 0.7038, 0.214], ["O", 0.6858, 0.6689, 0.0049], ["P", 0.8242, 0.846, 0.8697], ["O", 0.5562, 0.9113, 0.6485], ["O", 0.0461, 0.0548, 0.0439], ["P", 0.5013, 0.4755, 0.9102], ["O", 0.192, 0.3091, 0.3033], ["O", 0.4728, 0.5156, 0.0281], ["O", 0.6529, 0.1194, 0.7822], ["O", 0.8636, 0.0138, 0.1304], ["P", 0.6012, 0.1662, 0.2509], ["P", 0.1119, 0.3618, 0.93], ["P", 0.4502, 0.8554, 0.6618], ["O", 0.8281, 0.7208, 0.8484], ["O", 0.4276, 0.9573, 0.1715], ["O", 0.1508, 0.163, 0.4437], ["Ta", 0.8466, 0.7646, 0.2839], ["O", 0.6537, 0.3085, 0.4815], ["P", 0.4181, 0.018, 0.2786], ["Ta", 0.0325, 0.9689, 0.7329], ["O", 0.6251, 0.6768, 0.8058], ["O", 0.8283, 0.1875, 0.4478], ["O", 0.0713, 0.0808, 0.8448], ["O", 0.7358, 0.9, 0.7987], ["O", 0.2996, 0.0344, 0.3172], ["O", 0.8576, 0.7079, 0.5657], ["O", 0.0509, 0.3905, 0.8153], ["O", 0.6059, 0.2767, 0.2098], ["Ta", 0.7237, 0.9587, 0.1025], ["P", 0.5044, 0.6865, 0.8207], ["O", 0.9022, 0.5198, 0.8617], ["O", 0.7348, 0.8524, 0.2231], ["O", 0.0526, 0.246, 0.9612], ["O", 0.149, 0.8905, 0.7403], ["O", 0.9219, 0.6369, 0.3797], ["O", 0.8132, 0.3435, 0.6413], ["P", 0.1188, 0.2194, 0.3263], ["O", 0.0841, 0.0718, 0.6116], ["O", 0.0985, 0.4447, 0.0137], ["O", 0.9957, 0.2531, 0.358], ["O", 0.2965, 0.7945, 0.1279], ["O", 0.0868, 0.5986, 0.7917], ["O", 0.7979, 0.8639, 0.9902], ["O", 0.9532, 0.4971, 0.6678], ["Ta", 0.756, 0.5805, 0.8727], ["O", 0.1444, 0.9531, 0.447], ["O", 0.3575, 0.9307, 0.9563], ["P", 0.1021, 0.126, 0.9575], ["O", 0.2231, 0.1345, 0.9806], ["Ta", 0.4408, 0.831, 0.0641], ["O", 0.6307, 0.5467, 0.1619], ["O", 0.4598, 0.752, 0.9154], ["O", 0.5267, 0.9892, 0.8654], ["O", 0.7324, 0.6798, 0.4031], ["O", 0.966, 0.8747, 0.6087], ["P", 0.8293, 0.4611, 0.6405], ["P", 0.8689, 0.8371, 0.5436], ["Ta", 0.3548, 0.2373, 0.9426], ["P", 0.7313, 0.5942, 0.0953], ["O", 0.4581, 0.9452, 0.3767], ["P", 0.1608, 0.06, 0.5157], ["O", 0.4514, 0.5684, 0.8303], ["O", 0.4392, 0.374, 0.8843], ["O", 0.3754, 0.9138, 0.7507], ["O", 0.9375, 0.8904, 0.8417], ["O", 0.4891, 0.6922, 0.1276], ["P", 0.89, 0.1804, 0.3333], ["O", 0.9529, 0.8504, 0.2224], ["Ta", 0.7268, 0.0151, 0.6777], ["O", 0.3709, 0.2542, 0.0801], ["O", 0.6495, 0.1327, 0.3674]]}, "structure_after_r2scan": {"lattice_angstrom": [[12.293, -0.038, -0.231], [-0.038, 11.932, 0.833], [-0.231, 0.833, 12.194]], "sites_fractional": [["O", 0.4874, 0.1249, 0.2609], ["O", 0.8211, 0.6397, 0.2077], ["O", 0.6501, 0.0719, 0.1683], ["O", 0.2671, 0.8046, 0.3435], ["O", 0.7564, 0.9143, 0.5618], ["O", 0.368, 0.8367, 0.5749], ["O", 0.521, 0.2026, 0.8756], ["O", 0.1134, 0.1271, 0.2018], ["Ta", 0.016, 0.9967, 0.1772], ["O", 0.8035, 0.5037, 0.0673], ["P", 0.2068, 0.7885, 0.2245], ["O", 0.4538, 0.7333, 0.7363], ["O", 0.8778, 0.8541, 0.4246], ["Ta", 0.3039, 0.914, 0.4346], ["O", 0.4636, 0.4975, 0.2861], ["O", 0.7314, 0.5287, 0.7593], ["P", 0.7267, 0.2249, 0.4242], ["O", 0.5844, 0.8857, 0.0593], ["O", 0.2769, 0.0435, 0.5243], ["O", 0.6827, 0.0786, 0.9515], ["P", 0.9833, 0.5247, 0.7966], ["P", 0.5978, 0.1098, 0.8601], ["P", 0.5185, 0.553, 0.1918], ["O", 0.2348, 0.3321, 0.9001], ["O", 0.151, 0.9063, 0.1908], ["O", 0.3519, 0.1032, 0.8154], ["P", 0.3988, 0.9878, 0.8489], ["O", 0.8676, 0.0661, 0.6798], ["O", 0.9441, 0.065, 0.2979], ["O", 0.7586, 0.5252, 0.5593], ["P", 0.7972, 0.6361, 0.492], ["O", 0.626, 0.4645, 0.9477], ["O", 0.7004, 0.1448, 0.5301], ["O", 0.8246, 0.2259, 0.1935], ["O", 0.1361, 0.6901, 0.2346], ["O", 0.6932, 0.6645, 0.0333], ["P", 0.8233, 0.8494, 0.8712], ["O", 0.5467, 0.9193, 0.6473], ["O", 0.0445, 0.0344, 0.0191], ["P", 0.5055, 0.4657, 0.9659], ["O", 0.2088, 0.3072, 0.249], ["O", 0.4809, 0.5095, 0.0764], ["O", 0.6496, 0.1255, 0.7484], ["O", 0.8674, 0.0167, 0.1132], ["P", 0.6051, 0.1728, 0.2182], ["P", 0.1192, 0.3591, 0.9336], ["P", 0.4448, 0.8581, 0.6712], ["O", 0.827, 0.72, 0.8701], ["O", 0.4475, 0.9394, 0.1873], ["O", 0.1416, 0.1645, 0.4043], ["Ta", 0.8467, 0.7627, 0.2989], ["O", 0.7062, 0.3445, 0.4183], ["P", 0.4291, 0.0104, 0.2773], ["Ta", 0.0289, 0.9702, 0.7237], ["O", 0.6247, 0.6781, 0.8381], ["O", 0.8513, 0.1937, 0.4042], ["O", 0.0626, 0.0912, 0.8178], ["O", 0.7386, 0.9041, 0.7853], ["O", 0.3089, 0.0314, 0.2985], ["O", 0.8244, 0.7154, 0.5861], ["O", 0.0625, 0.4187, 0.8202], ["O", 0.5931, 0.2831, 0.1537], ["Ta", 0.7254, 0.9674, 0.0883], ["P", 0.5055, 0.684, 0.8529], ["O", 0.8984, 0.5105, 0.889], ["O", 0.7406, 0.8538, 0.2196], ["O", 0.0535, 0.2393, 0.9433], ["O", 0.1459, 0.8928, 0.751], ["O", 0.8985, 0.6296, 0.4255], ["O", 0.7635, 0.3394, 0.6879], ["P", 0.1266, 0.2225, 0.2753], ["O", 0.0793, 0.0661, 0.5819], ["O", 0.1033, 0.418, 0.0275], ["O", 0.0052, 0.2669, 0.285], ["O", 0.3046, 0.787, 0.1466], ["O", 0.0377, 0.6326, 0.7722], ["O", 0.7926, 0.8724, 0.9852], ["O", 0.9151, 0.4892, 0.691], ["Ta", 0.7549, 0.5757, 0.9094], ["O", 0.1409, 0.95, 0.4313], ["O", 0.3649, 0.9265, 0.9588], ["P", 0.0985, 0.1186, 0.9321], ["O", 0.2189, 0.1194, 0.9542], ["Ta", 0.4487, 0.8243, 0.0812], ["O", 0.648, 0.5311, 0.2012], ["O", 0.4636, 0.7458, 0.9413], ["O", 0.5261, 0.996, 0.8555], ["O", 0.7143, 0.6951, 0.4098], ["O", 0.9538, 0.8712, 0.6172], ["P", 0.789, 0.4583, 0.6818], ["P", 0.8568, 0.8444, 0.5471], ["Ta", 0.3587, 0.2186, 0.9305], ["P", 0.744, 0.5856, 0.13], ["O", 0.4596, 0.9403, 0.3916], ["P", 0.1549, 0.0576, 0.4894], ["O", 0.4548, 0.5618, 0.8722], ["O", 0.4384, 0.3659, 0.9512], ["O", 0.3724, 0.9161, 0.7531], ["O", 0.9371, 0.8934, 0.8437], ["O", 0.5046, 0.683, 0.1619], ["P", 0.8998, 0.1881, 0.2857], ["O", 0.9584, 0.8462, 0.2333], ["Ta", 0.731, 0.032, 0.6573], ["O", 0.3935, 0.1552, 0.06], ["O", 0.6621, 0.1601, 0.3368]]}, "run_times": ["r²SCAN and HSE06 on the channel's crystal in our DFT code (4 atoms): 11 s on 16 vCPUs (Intel Xeon).", "melt, quench and vibrations of the glass with PET-MAD, 6 runs (105 atoms): 1,469 to 3,062 s each on 4 vCPUs (AMD EPYC, Intel Xeon).", "r²SCAN relaxation of the glass in our DFT code, 6 runs (105 atoms): 200 to 850 s each on 16 vCPUs (AMD EPYC, Intel Xeon).", "levels of the glass in our DFT code, once with HSE06 and twice with dielectric-dependent PBE0, 6 runs (105 atoms): 244 to 574 s each on 16 vCPUs (AMD EPYC, Intel Xeon).", "melt and quench of the insulator on the channel with PET-MAD, 10 runs (282 atoms): 712 to 2,205 s each on 16 vCPUs (AMD EPYC, Intel Xeon).", "r²SCAN relaxation of the stack in our DFT code, 10 runs (372 atoms): 565 to 1,370 s each on 16 vCPUs (AMD EPYC, Intel Xeon)."]}